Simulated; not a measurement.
{"formula": "Pr5Ga3", "space_group": "P4/ncc", "property": "magnetic ground state among collinear orders", "method": {"name": "r²SCAN", "program": "our DFT code", "known_error": "On metals with no moment on V to Ni or in an f shell in our tests, it told rightly whether a magnet has a net moment or is an antiferromagnet in 4 of 7, gave moments to 7 of 18 that have no magnetic order, and made weak magnets' moments several times too large. Its competing phases and elements may have used any of our builds. Put on one zero, their energies agreed within 0.13 meV per atom in nine of ten, but about one magnetic run in fifty ended in another state."}, "notes": ["The moments are spins alone, and a site's is that within a sphere whose radius is about 0.4 of its atom's shortest bond.", "A label such as Pr1 counts that element's sites, in the structure's order.", "Pr is calculated as trivalent, with its 4f electrons held in the core, so their moment and levels are left out. Its PAW file is pslibrary's, regenerated with an added f projector that was set by agreement with VASP."], "caution": "Some of these results are doubtful; see the notes after them.", "values": {"magnetic_order_without_4f_moments": "ferromagnetic", "kind_of_order_is_decided_in_this_method": false, "net_moment_without_4f_moments_μB_per_formula_unit": 0.66, "magnetisation_without_4f_moments_T": 0.033, "site_moments_without_4f_moments_μB": {"Pr1": -0.05, "Pr2": 0.06}, "spin_polarisation_at_fermi_level_percent_without_4f_moments": -5, "list_of_orders": [{"order": "parallel spins", "energy_meV_per_magnetic_atom": 0}, {"order": "no moments", "energy_meV_per_magnetic_atom": 1.9}]}, "structure": {"origin_choice": 2, "cell": {"a": 7.963, "c": 14.64}, "sites": [["Pr", "4c", 0.25, 0.25, 0.2164], ["Pr", "16g", 0.0636, 0.5912, 0.1038], ["Ga", "4c", 0.25, 0.25, 0.0041], ["Ga", "8f", 0.1325, 0.8675, 0.25]], "relaxed_in": "r²SCAN", "starting_structure": "a measured one from the Crystallography Open Database"}, "ground_state": {"method": "r²SCAN", "program": "our DFT code", "energy_above_hull_meV_per_atom": 0}, "notes_on_the_results": {"notes": ["By their coarse meshes of k-points, the list's energies can be several meV off.", "Its only moments lie outside the 4f shells of Pr. The real crystal's order would be set by the 4f moments, which are left out.", "The polarisation is averaged over about 0.1 eV, and is negative since it favours the minority spin.", "Learned potentials relaxed some other structures of this formula and put them higher, and DFT didn't calculate them, so one may still be lower.", "The magnetic order is undecided, since the lowest states are too close to rank with confidence. One of them has no moments, and the values are for another. DFT often gives a metal weak moments, outside its 4f shells, that the real one lacks, so this one's may not be real. In the real crystal, ordered 4f spins can induce such weak moments, and set their order.", "No state is clearly lower than this one, of those found from ten collinear starts. The list's distances and energies, per Pr, are from rougher runs with fewer k-points, on the structure relaxed from parallel spins. With the two compared states relaxed and with the full k-points, the best other state lies 1.5 meV per Pr higher. One rougher run, whose opposed spins are slight within the atomic spheres, ended 0.4 meV per Pr above parallel spins, and isn't counted among the other states."]}}